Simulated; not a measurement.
{"formula": "Sr2La2CoW2O12", "space_group": "R-3m", "property": "effective masses", "method": {"name": "r²SCAN+U without spin–orbit coupling or phonons, as the bare bands' conductivity masses, averaged over each edge's carriers at 300 K", "program": "The DFT code and BoltzTraP2 26.3.1"}, "notes": ["A carrier's mass is the harmonic mean over directions.", "The distance to the next band is the least at one k-point, among the states within 0.1 eV of the edge.", "A density-of-states mass is that of one band with both spins which would hold as many carriers.", "Spin–orbit coupling on its heavy atoms can change the masses markedly.", "The moments are held in their order, which a real crystal may have lost at 300 K. Another order, even of nearly the same energy, can halve or double a heavy mass.", "Values are capped at 50 mₑ. A heavier mass is only rough, and the interpolation's noise can make it far too light.", "These masses can depend strongly on the U, and with the same U two codes differed by a quarter in one of our tests. Real carriers in such a crystal may hop as small polarons, which are left out.", "Coordinates of k are in the reciprocal axes of the conventional cell.", "The remaining notes are on the crystal's structure and ground state.", "In our tests on oxides, the gap in r²SCAN with a U missed measured ones by 0.5 eV on average, and was about as often too wide as too narrow.", "r²SCAN+U can choose the wrong magnetic order, or give one to a crystal that really has none."], "caution": "Some of these results are doubtful; see the notes after them.", "structure": {"cell": {"a": 5.587, "c": 26.788}, "sites": [["Sr", "6c", 0, 0, 0.1356], ["La", "6c", 0, 0, 0.2923], ["Co", "3a", 0, 0, 0], ["W", "6c", 0, 0, 0.4222], ["O", "18h", 0.1558, 0.8442, 0.6261], ["O", "18h", 0.1651, 0.8349, 0.212]], "relaxed_in": "r²SCAN+U (U = 2.3 eV on Co and 3 eV on W)", "starting_structure": "a calculated one from the Open Quantum Materials Database"}, "values": {"electron_mass_mₑ": 1.6, "electron_masses_by_direction_mₑ": {"in the ab plane": 1.3, "along c": 3.3}, "electron_density_of_states_mass_mₑ": 1.0, "effective_density_of_conduction_states_at_300_K_per_cm3": 2.5e+19, "conduction_bottom_at": "Γ", "distance_to_the_next_conduction_band_of_its_spin_eV": 0.21, "distance_to_the_conduction_bottom_of_the_other_spin_eV": 0.18, "hole_mass_mₑ": 3.6, "hole_masses_by_direction_mₑ": {"in the ab plane": 2.4, "along c": "over 50"}, "hole_density_of_states_mass_mₑ": 6.3, "effective_density_of_valence_states_at_300_K_per_cm3": 4e+20, "valence_top_at": "zone-boundary point k = (0.5, 0, 0.5)", "distance_to_the_next_valence_band_of_its_spin_eV": 0.15, "distance_to_the_valence_top_of_the_other_spin_eV": 0.35}, "ground_state": {"method": "r²SCAN+U", "program": "dft", "energy_above_hull_meV_per_atom": 37, "magnetic_order": "ferromagnetic", "kind_of_order_is_decided_in_this_method": false}, "notes_on_the_results": {"notes": ["Holes, whose edge lies at the zone-boundary point k = (0.5, 0, 0.5): 2.41 mₑ in the ab plane and 660 along c, with a harmonic mean of 3.61. Their density-of-states mass, that of one band with both spins which would hold as many carriers as all their valleys do, is 6.30 mₑ. At the edge's own wavevector, the next band of its spin lies 0.46 eV lower. Among the states within 0.1 eV of the edge, that vertical distance falls to about 0.15 eV. The other spin's edge lies about 0.35 eV lower.", "The remaining notes are on the crystal's structure and ground state.", "The magnetic order is undecided, since the lowest states are too close to rank with confidence.", "The gap depends on the order: in r²SCAN+U and on the same k-points, another state, with opposed spins and no net moment, has a gap that is 0.20 eV wider."], "on_the_method": {"known_error": "We have no test on magnets or on bands as narrow as its holes', whose masses depend strongly on the functional and the U, and whose real carriers often hop as small polarons."}}, "run_times": {"this_property": ["r²SCAN+U single point with band energies, 5 runs (19 atoms, 200 k-points, spin-polarised): from 41 s (bands at 35 k-points) to 94 s (bands at 320 k-points) on 16 vCPUs, summing to 4.4 min.", "BoltzTraP2, band interpolation and Boltzmann transport (19 atoms, 15 bands, 316 irreducible k-points): 5 s on 4 vCPUs (AMD EPYC).", "Together these used 70 vCPU-minutes."]}}